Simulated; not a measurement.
{"case": "Sc in place of Al, Ga or In at the interface of In₀.₅Al₀.₅P on In₀.₅Ga₀.₅P(001)", "method": "The results below are calculated by density functional theory, and not measured. Each follows the name of its functional. The learned potential PET-MAD relaxed 143 starting structures. From its lowest and displacements of the best, r²SCAN in our DFT code (PAW, 500 eV, Gaussian smearing of 0.1 eV) relaxed 23 to 0.02 eV/Å on a shifted 3×3 k-mesh, and gave the listed sites' values on 7×7. The cell keeps the clean superlattice's size. HSE06, also in our DFT code, ran on the whole cell at r²SCAN's structures. Its value is its difference from r²SCAN on 3×3, added to r²SCAN's. Taking that on 2×2 instead moves the energies and shifts that are given by up to 0.01 eV. Band edges are the bulk crystal's in the same functional, placed in the cell by the potential at its atoms. For the lower density, only each region's lowest site, and any undistorted rival of a distorted one, were relaxed again by r²SCAN in a wider cell, with spin where they had it and values on 4×4. The meshes leave a change of under about 0.03 eV between the densities unresolved. A site has spin only where a moment is given. Nothing has spin–orbit coupling.", "check_against_measurements": "Eight partition energies, of B, P and As between Si or Ge and SiGe and of Be and Zn at junctions on GaAs and InP, were compared with values worked out from measured concentrations, after scaling to the measured alloy where that differed. r²SCAN had the preferred side right in all eight and missed them by 0.05 eV (root mean square), and HSE06 by 0.07 eV, against 0.12 eV for guessing no preference. Arsenic was tested only against Ge, and the values on Si are means over two ordered alloys, of which that with 25% Ge gave P no preference. No measurement tested the segregation energies to the interface itself, the shifts, the offsets, any interstitial, any other dopant or host, or any other sort of junction.", "numerical_checks": "In 13 cases at such junctions, r²SCAN single points in VASP came within 0.02 eV of our DFT code's for one segregation energy each and any shift, and a finer k-mesh moved those by up to 0.02 eV. A longer search found no lower site for that energy. In eight more, with Li, Na, Cu, Br, Tl, Pb, Sc and Cd, r²SCAN in VASP came within 0.03 eV.", "limits": "This is one ordered interface at 0 K, with one dopant atom in each cell. It has no steps, dislocations, vacancies, clusters or second phases, which can dominate a real sample, and nothing tests whether so much of the dopant would dissolve.", "interface": "Calculated figures here are r²SCAN's, unless another method is named. The cell is a coherent (001) superlattice of 28 Å of In₀.₅Ga₀.₅P and 28 Å of In₀.₅Al₀.₅P, in the zinc-blende structure, at r²SCAN's lattice constant of In₀.₅Ga₀.₅P (a = 5.679 Å). The In₀.₅Al₀.₅P is compressed by 0.1% in the plane. The In₀.₅Ga₀.₅P is an ordered stand-in for the random alloy, in which every P has two In and two Ga neighbours. Its cations have the CuAu order, along an axis in the interface's plane. The In₀.₅Al₀.₅P is an ordered stand-in for the random alloy, in which every P has two In and two Al neighbours. Its cations have the CuAu order, along an axis in the interface's plane. The two crystals share a plane of P at each interface, which is counted with the crystal below it. The atoms and the period were relaxed in r²SCAN from the ideal lattice's sites. No intermixed or stepped interface was tried, and there are no dislocations.", "definitions": "The segregation energy is that of the cell with Sc on the lowest site found at the interface, less that with it on the lowest found in one side's interior, both in place of Al, Ga or In. It is negative where the dopant prefers the interface, which reaches from about 4.5 Å under the boundary to 3.6 Å over it. The boundary is the height at which In₀.₅Ga₀.₅P, below, meets In₀.₅Al₀.₅P. The energies in sites count from that lowest site at the interface. Every cell is neutral and has one dopant, so in an interior too the dopants form a sheet. Its carriers can pass to the other side, 1 to 2 nm away, so that reference isn't a bulk crystal's at a set Fermi level. The shift is the rise that the dopant gives to the bands of In₀.₅Al₀.₅P against those of In₀.₅Ga₀.₅P, from the electrostatic potential at each side's deep atoms, followed along its slope to the boundary. Only one of the cell's two interfaces is doped. An offset is the edge of In₀.₅Al₀.₅P less that of In₀.₅Ga₀.₅P. Sites that replace different atoms are compared at the chemical potentials that the crystals InP, GaP and AlP set. It wasn't tried in place of P or as an interstitial, where it may lie lower.", "dopant_density_in_1e14_per_cm2": 1.55, "segregation_energy_eV": {"from the interior of In₀.₅Ga₀.₅P": {"r2SCAN": -0.01, "HSE06": -0.02}, "from the interior of In₀.₅Al₀.₅P": {"r2SCAN": -0.03, "HSE06": -0.03}}, "band_offset_shift_eV": {"r2SCAN": 0.02, "HSE06": 0.01}, "lowest_site_at_the_interface": {"relaxed_in": "r2SCAN", "place": "the second atomic layer of In₀.₅Ga₀.₅P", "sort": "in place of Ga", "height_over_the_boundary_A": -1.4, "neighbours": "4 P at 2.54 Å", "replaces_atom": 75}, "partition_energy_eV": {"inside In₀.₅Al₀.₅P less inside In₀.₅Ga₀.₅P": {"r2SCAN": 0.02, "HSE06": 0.01}}, "band_offsets_eV": {"r2SCAN": {"clean": {"valence": -0.23, "conduction": 0.32}, "doped": {"valence": -0.21, "conduction": 0.34}}, "HSE06": {"clean": {"valence": -0.23, "conduction": 0.28}, "doped": {"valence": -0.22, "conduction": 0.29}}}, "at_a_lower_density_in_r2SCAN": {"dopant_density_in_1e14_per_cm2": 0.78, "segregation_energy_eV": {"from the interior of In₀.₅Ga₀.₅P": -0.02, "from the interior of In₀.₅Al₀.₅P": -0.04}, "band_offset_shift_eV": 0.01, "neighbours_at_the_interface": "4 P at 2.54 Å"}, "sites": [{"relaxed_in": "r2SCAN", "place": "the interior of In₀.₅Ga₀.₅P", "sort": "in place of Ga", "height_over_the_boundary_A": -15.6, "neighbours": "4 P at 2.54 Å", "replaces_atom": 35, "counts_as_the_interface": false, "energy_eV": {"r2SCAN": 0.01, "HSE06": 0.02}}, {"relaxed_in": "r2SCAN", "place": "the eighth atomic layer of In₀.₅Ga₀.₅P", "sort": "in place of Ga", "height_over_the_boundary_A": -9.9, "neighbours": "4 P at 2.54 Å", "replaces_atom": 51, "counts_as_the_interface": false, "energy_eV": {"r2SCAN": 0.02}}, {"relaxed_in": "r2SCAN", "place": "the fourth atomic layer of In₀.₅Ga₀.₅P", "sort": "in place of Ga", "height_over_the_boundary_A": -4.3, "neighbours": "4 P at 2.54 Å", "replaces_atom": 67, "counts_as_the_interface": true, "energy_eV": {"r2SCAN": 0.02, "HSE06": 0.02}, "band_offset_shift_eV": {"r2SCAN": 0.01, "HSE06": 0.01}}, {"relaxed_in": "r2SCAN", "place": "the second atomic layer of In₀.₅Ga₀.₅P", "sort": "in place of Ga", "height_over_the_boundary_A": -1.4, "neighbours": "4 P at 2.54 Å", "replaces_atom": 75, "counts_as_the_interface": true, "energy_eV": {"r2SCAN": 0.0, "HSE06": 0.0}, "band_offset_shift_eV": {"r2SCAN": 0.02, "HSE06": 0.01}}, {"relaxed_in": "r2SCAN", "place": "the first atomic layer of In₀.₅Al₀.₅P", "sort": "in place of Al", "height_over_the_boundary_A": 1.4, "neighbours": "4 P at 2.54 Å", "replaces_atom": 83, "counts_as_the_interface": true, "energy_eV": {"r2SCAN": 0.04}, "band_offset_shift_eV": {"r2SCAN": 0.02}}, {"relaxed_in": "r2SCAN", "place": "the first atomic layer of In₀.₅Al₀.₅P", "sort": "in place of In", "height_over_the_boundary_A": 1.4, "neighbours": "4 P at 2.53 Å", "replaces_atom": 81, "counts_as_the_interface": true, "energy_eV": {"r2SCAN": 0.14}, "band_offset_shift_eV": {"r2SCAN": 0.01}}, {"relaxed_in": "r2SCAN", "place": "the interior of In₀.₅Al₀.₅P", "sort": "in place of Al", "height_over_the_boundary_A": 12.8, "neighbours": "4 P at 2.54 Å", "replaces_atom": 115, "counts_as_the_interface": false, "energy_eV": {"r2SCAN": 0.03, "HSE06": 0.03}}, {"relaxed_in": "r2SCAN", "place": "the interior of In₀.₅Al₀.₅P", "sort": "in place of In", "height_over_the_boundary_A": 12.8, "neighbours": "4 P at 2.53 Å", "replaces_atom": 113, "counts_as_the_interface": false, "energy_eV": {"r2SCAN": 0.13}}], "change_in_an_electrons_potential_energy": {"about": "In r²SCAN, with the dopant on that lowest site: the median over the other atoms in slices of 4 Å, against the deep atoms of In₀.₅Ga₀.₅P.", "height_over_the_boundary_A": [-26, -22, -18, -14, -10, -6, -1, 2, 6, 10, 14, 18, 22, 26, 28], "eV": [0.0, 0.0, 0.0, 0.0, 0.0, -0.01, -0.04, 0.0, 0.01, 0.01, 0.01, 0.01, 0.01, 0.0, 0.0]}, "structures": {"about": "Cartesian positions in Å, both relaxed in r²SCAN. The doped one has the lowest site at the interface, and began from PET-MAD's relaxed structure. Atoms count from 1.", "cell": [[8.032, 0.0, 0.0], [0.0, 8.032, 0.0], [0.0, 0.0, 56.7948]], "boundary_z": 27.65, "clean": ["In 0.000 -0.001 0.709", "In 4.016 4.017 0.709", "Ga 4.015 0.001 0.718", "Ga 0.000 4.015 0.718", "P 2.092 -0.088 2.131", "P 6.108 3.928 2.131", "P 5.939 0.087 2.131", "P 1.923 4.103 2.131", "In 2.006 2.008 3.546", "In 6.024 6.024 3.546", "Ga 2.008 6.024 3.549", "Ga 6.022 2.008 3.549", "P 4.099 1.923 4.965", "P 0.085 5.938 4.965", "P 3.931 6.111 4.965", "P -0.088 2.094 4.965", "In -0.001 0.000 6.382", "In 4.013 4.017 6.383", "Ga 4.015 0.001 6.382", "Ga -0.002 4.016 6.383", "P 2.093 -0.084 7.800", "P 6.108 3.932 7.800", "P 5.936 0.088 7.800", "P 1.920 4.103 7.800", "In 2.003 2.009 9.218", "In 6.021 6.026 9.218", "Ga 2.006 6.026 9.217", "Ga 6.019 2.010 9.217", "P 4.098 1.927 10.635", "P 0.083 5.941 10.635", "P 3.927 6.114 10.635", "P -0.090 2.097 10.635", "In -0.005 0.003 12.053", "In 4.010 4.020 12.053", "Ga 4.011 0.005 12.052", "Ga -0.005 4.019 12.052", "P 2.089 -0.079 13.470", "P 6.104 3.936 13.470", "P 5.933 0.092 13.470", "P 1.916 4.108 13.471", "In 2.001 2.014 14.888", "In 6.017 6.030 14.887", "Ga 2.002 6.031 14.888", "Ga 6.017 2.014 14.887", "P 4.095 1.931 16.305", "P 0.079 5.945 16.305", "P 3.924 6.118 16.305", "P -0.093 2.101 16.305", "In -0.006 0.007 17.723", "In 4.009 4.025 17.724", "Ga 4.009 0.009 17.723", "Ga -0.008 4.023 17.723", "P 2.088 -0.077 19.141", "P 6.103 3.939 19.141", "P 5.931 0.095 19.140", "P 1.914 4.110 19.140", "In 2.003 2.016 20.559", "In 6.019 6.033 20.559", "Ga 2.002 6.032 20.558", "Ga 6.018 2.016 20.558", "P 4.097 1.931 21.976", "P 0.081 5.945 21.976", "P 3.924 6.117 21.976", "P -0.092 2.100 21.976", "In -0.002 0.006 23.395", "In 4.012 4.024 23.395", "Ga 4.012 0.008 23.391", "Ga -0.005 4.022 23.392", "P 2.093 -0.081 24.811", "P 6.108 3.936 24.811", "P 5.933 0.088 24.809", "P 1.916 4.102 24.810", "In 2.009 2.010 26.233", "In 6.024 6.029 26.233", "Ga 2.007 6.026 26.224", "Ga 6.024 2.011 26.223", "P 4.107 1.921 27.649", "P 0.090 5.936 27.649", "P 3.925 6.110 27.648", "P -0.090 2.093 27.648", "In 0.003 -0.001 29.070", "In 4.018 4.015 29.071", "Al 4.018 -0.002 29.066", "Al 0.001 4.014 29.065", "P 2.102 -0.095 30.490", "P 6.117 3.923 30.490", "P 5.936 0.083 30.490", "P 1.918 4.098 30.490", "In 2.013 2.001 31.914", "In 6.028 6.019 31.915", "Al 2.011 6.017 31.911", "Al 6.028 2.003 31.911", "P 4.112 1.911 33.335", "P 0.095 5.926 33.335", "P 3.929 6.106 33.335", "P -0.086 2.091 33.335", "In 0.005 -0.007 34.757", "In 4.020 4.008 34.758", "Al 4.022 -0.008 34.756", "Al 0.004 4.008 34.757", "P 2.104 -0.099 36.179", "P 6.119 3.917 36.179", "P 5.939 0.081 36.179", "P 1.922 4.098 36.180", "In 2.014 1.999 37.602", "In 6.029 6.015 37.602", "Al 2.014 6.016 37.601", "Al 6.029 1.999 37.601", "P 4.112 1.910 39.024", "P 0.096 5.926 39.024", "P 3.931 6.107 39.024", "P -0.085 2.091 39.024", "In 0.004 -0.007 40.446", "In 4.019 4.009 40.446", "Al 4.021 -0.008 40.447", "Al 0.003 4.009 40.446", "P 2.103 -0.096 41.868", "P 6.117 3.920 41.868", "P 5.938 0.085 41.869", "P 1.921 4.101 41.868", "In 2.010 2.003 43.290", "In 6.026 6.019 43.291", "Al 2.010 6.019 43.290", "Al 6.027 2.003 43.291", "P 4.109 1.914 44.712", "P 0.092 5.930 44.712", "P 3.928 6.111 44.713", "P -0.088 2.096 44.714", "In 0.000 -0.004 46.135", "In 4.015 4.013 46.134", "Al 4.017 -0.002 46.135", "Al 0.000 4.014 46.135", "P 2.098 -0.090 47.557", "P 6.114 3.926 47.557", "P 5.935 0.091 47.558", "P 1.918 4.107 47.557", "In 2.007 2.008 48.979", "In 6.024 6.025 48.979", "Al 2.008 6.024 48.980", "Al 6.024 2.009 48.980", "P 4.106 1.918 50.401", "P 0.090 5.934 50.402", "P 3.926 6.117 50.402", "P -0.091 2.101 50.402", "In 0.000 0.001 51.822", "In 4.015 4.017 51.822", "Al 4.016 0.002 51.826", "Al -0.001 4.018 51.826", "P 2.096 -0.091 53.247", "P 6.112 3.926 53.247", "P 5.935 0.094 53.246", "P 1.919 4.109 53.246", "In 2.008 2.009 54.666", "In 6.023 6.026 54.666", "Al 2.007 6.025 54.671", "Al 6.024 2.010 54.672", "P 4.102 1.918 56.089", "P 0.085 5.933 56.088", "P 3.929 6.115 56.088", "P -0.087 2.098 56.088"], "doped": ["In 0.004 0.005 0.722", "In 4.021 4.021 0.722", "Ga 4.020 0.005 0.731", "Ga 0.004 4.021 0.731", "P 2.096 -0.082 2.140", "P 6.112 3.933 2.141", "P 5.944 0.093 2.141", "P 1.928 4.109 2.140", "In 2.012 2.013 3.552", "In 6.028 6.029 3.553", "Ga 2.012 6.029 3.555", "Ga 6.028 2.013 3.556", "P 4.105 1.927 4.968", "P 0.090 5.943 4.968", "P 3.934 6.115 4.968", "P -0.081 2.099 4.968", "In 0.004 0.005 6.382", "In 4.019 4.021 6.382", "Ga 4.020 0.005 6.382", "Ga 0.004 4.021 6.382", "P 2.098 -0.081 7.797", "P 6.113 3.935 7.796", "P 5.942 0.091 7.796", "P 1.926 4.107 7.797", "In 2.011 2.013 9.211", "In 6.028 6.029 9.210", "Ga 2.012 6.029 9.212", "Ga 6.028 2.013 9.209", "P 4.106 1.927 10.624", "P 0.089 5.943 10.625", "P 3.935 6.115 10.625", "P -0.083 2.099 10.624", "In 0.002 0.006 12.039", "In 4.021 4.020 12.039", "Ga 4.021 0.006 12.038", "Ga 0.002 4.020 12.038", "P 2.098 -0.079 13.450", "P 6.114 3.935 13.456", "P 5.941 0.092 13.456", "P 1.925 4.105 13.450", "In 2.011 2.013 14.867", "In 6.027 6.029 14.869", "Ga 2.012 6.029 14.859", "Ga 6.027 2.013 14.873", "P 4.102 1.927 16.286", "P 0.095 5.945 16.276", "P 3.928 6.113 16.277", "P -0.079 2.099 16.286", "In 0.009 0.002 17.696", "In 4.013 4.024 17.697", "Ga 4.012 -0.001 17.693", "Ga 0.011 4.027 17.694", "P 2.097 -0.084 19.123", "P 6.117 3.949 19.095", "P 5.938 0.077 19.095", "P 1.926 4.110 19.123", "In 2.011 2.013 20.537", "In 6.028 6.029 20.534", "Ga 2.011 6.029 20.546", "Ga 6.028 2.012 20.475", "P 4.137 1.946 21.908", "P 0.082 5.937 21.962", "P 3.941 6.121 21.962", "P -0.115 2.079 21.909", "In -0.001 0.017 23.366", "In 4.025 4.009 23.364", "Ga 4.065 0.049 23.335", "Ga -0.041 3.978 23.335", "P 2.141 0.005 24.710", "P 6.102 3.936 24.819", "P 5.954 0.091 24.819", "P 1.884 4.019 24.708", "In 2.012 2.013 26.241", "In 6.028 6.029 26.262", "Sc 2.012 6.027 26.253", "Ga 6.029 2.013 26.248", "P 4.109 1.938 27.683", "P 0.003 5.914 27.798", "P 4.022 6.149 27.798", "P -0.084 2.091 27.683", "In -0.009 0.020 29.152", "In 4.036 4.010 29.151", "Al 4.061 0.045 29.162", "Al -0.034 3.986 29.161", "P 2.111 -0.075 30.549", "P 6.107 3.902 30.602", "P 5.951 0.127 30.603", "P 1.916 4.104 30.548", "In 2.014 2.015 31.984", "In 6.029 6.030 31.979", "Al 2.014 6.030 31.968", "Al 6.030 2.015 32.039", "P 4.098 1.922 33.427", "P 0.100 5.940 33.397", "P 3.927 6.120 33.397", "P -0.070 2.107 33.426", "In 0.010 -0.001 34.829", "In 4.018 4.029 34.830", "Al 4.016 -0.002 34.831", "Al 0.011 4.030 34.830", "P 2.103 -0.090 36.253", "P 6.120 3.935 36.244", "P 5.940 0.093 36.243", "P 1.924 4.118 36.253", "In 2.014 2.014 37.664", "In 6.030 6.030 37.667", "Al 2.014 6.030 37.675", "Al 6.030 2.014 37.660", "P 4.113 1.923 39.082", "P 0.094 5.939 39.089", "P 3.934 6.120 39.088", "P -0.085 2.104 39.082", "In 0.005 0.008 40.504", "In 4.023 4.020 40.503", "Al 4.023 0.007 40.504", "Al 0.005 4.020 40.504", "P 2.104 -0.084 41.921", "P 6.120 3.930 41.923", "P 5.940 0.097 41.923", "P 1.924 4.111 41.921", "In 2.014 2.013 43.341", "In 6.030 6.029 43.340", "Al 2.014 6.029 43.339", "Al 6.030 2.013 43.342", "P 4.112 1.923 44.760", "P 0.096 5.939 44.758", "P 3.931 6.120 44.758", "P -0.084 2.104 44.760", "In 0.006 0.005 46.177", "In 4.022 4.022 46.177", "Al 4.022 0.005 46.178", "Al 0.006 4.021 46.178", "P 2.104 -0.086 47.596", "P 6.120 3.931 47.596", "P 5.940 0.095 47.596", "P 1.923 4.112 47.596", "In 2.013 2.013 49.014", "In 6.030 6.029 49.014", "Al 2.014 6.029 49.015", "Al 6.030 2.013 49.014", "P 4.111 1.922 50.433", "P 0.095 5.938 50.433", "P 3.932 6.120 50.433", "P -0.085 2.104 50.433", "In 0.005 0.005 51.850", "In 4.021 4.021 51.850", "Al 4.021 0.005 51.853", "Al 0.005 4.021 51.853", "P 2.102 -0.087 53.270", "P 6.118 3.929 53.270", "P 5.941 0.097 53.270", "P 1.925 4.112 53.270", "In 2.013 2.013 54.686", "In 6.029 6.029 54.686", "Al 2.013 6.029 54.691", "Al 6.029 2.013 54.691", "P 4.107 1.922 56.105", "P 0.091 5.938 56.105", "P 3.935 6.120 56.105", "P -0.082 2.104 56.105"]}, "run_times": ["r²SCAN relaxation in our DFT code, 24 runs (160 atoms): 148 to 311 s each on 16 vCPUs (AMD EPYC, Intel Xeon).", "search of the dopant's sites with the learned potential PET-MAD (160 atoms): 204 s on 16 vCPUs (Intel Xeon).", "r²SCAN single point in our DFT code, 13 runs (2 to 160 atoms): 5 to 152 s each on 16 vCPUs (AMD EPYC, Intel Xeon).", "r²SCAN single point in our DFT code, 13 runs (160 to 320 atoms): 246 to 575 s each on 32 vCPUs (AMD EPYC).", "HSE06 single point in our DFT code, 9 runs (160 atoms): 72 to 259 s each on 32 vCPUs (AMD EPYC).", "HSE06 single point in our DFT code, 3 runs (2 to 160 atoms): 8 to 191 s each on 16 vCPUs (AMD EPYC).", "r²SCAN relaxation in our DFT code, 4 runs (320 atoms): 130 to 255 s each on 32 vCPUs (AMD EPYC).", "r²SCAN band edges of a bulk crystal in our DFT code, 4 runs (8 atoms): 6 to 13 s each on 16 vCPUs (AMD EPYC).", "HSE06 band edges of a bulk crystal in our DFT code, 2 runs (8 atoms): 25 to 29 s each on 16 vCPUs (AMD EPYC)."]}